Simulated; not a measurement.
{"formula": "NiRh2Zn8", "space_group": "Immm", "property": "Bader charges", "method": {"name": "r²SCAN, with Bader's analysis of the density", "program": "our DFT code", "known_error": "In our tests on over 100 crystals, our DFT code's and VASP's mean charges of an element differed by 0.01 e in the median, and by about 0.3 e at most, in perchlorates, where our DFT code's match a calculation with all the electrons."}, "notes": ["Sites are numbered by element in the order of the structure's list, and are given only where an element's atoms differ by 0.05 e or more.", "A Bader charge is not an oxidation state: in a salt it's usually smaller, and in an alloy it also counts how the atoms share the space.", "Our own script averages the atoms' charges, and gives any maximum of the density on a bond between two like atoms of a non-metal or metalloid to those atoms.", "Electrons between the atoms, as in an electride, count as an atom's unless the density has a maximum there."], "values": {"mean_charges_e": {"Ni": -0.34, "Rh": -0.79, "Zn": 0.24}, "charges_of_unlike_sites_e": {"Zn1": 0.16, "Zn2": 0.29, "Zn3": 0.25}, "mean_basin_volumes_Å3": {"Ni": 13.4, "Rh": 17.8, "Zn": 12.6}}, "structure": {"cell": {"a": 4.071, "b": 6.595, "c": 11.171}, "sites": [["Ni", "2a", 0, 0, 0], ["Rh", "4i", 0, 0, 0.2912], ["Zn", "4h", 0, 0.1906, 0.5], ["Zn", "4j", 0.5, 0, 0.1428], ["Zn", "8l", 0, 0.2919, 0.1421]], "relaxed_in": "r²SCAN", "starting_structure": "a calculated one from the Alexandria database"}, "ground_state": {"method": "r²SCAN", "program": "our DFT code", "energy_above_hull_meV_per_atom": 79, "magnetic_order": "none"}, "repeats": [{"of": "Bader's analysis", "report": ["The program critic2 divided VASP's r²SCAN density of our DFT code's structure among the atoms by Bader's method.", "Bader charges, in e, as each element's mean: Ni −0.35, Rh −0.79 and Zn +0.24.", "Where an element's atoms differ, their charges by site are: Zn1 +0.16, Zn2 +0.29 and Zn3 +0.26."]}], "run_times": {"this_property": ["Our DFT code, r²SCAN single point with Bader charges (11 atoms, 648 k-points): 70 s on 4 vCPUs (Intel Xeon)."]}}